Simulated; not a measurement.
{"formula": "Ti4TaZn5", "space_group": "P4/mmm", "property": "magnetic ground state among collinear orders", "method": {"name": "r²SCAN", "program": "dft", "known_error": "On metals with no moment on V to Ni or in an f shell in our tests, it told rightly whether a magnet has a net moment or is an antiferromagnet in 4 of 7, gave moments to 7 of 18 that have no magnetic order, and made weak magnets' moments several times too large. Its competing phases and elements may have used any of our builds. Put on one zero, their energies agreed within 0.13 meV per atom in nine of ten, but about one magnetic run in fifty ended in another state."}, "notes": ["The moments are spins alone, and a site's is that within a sphere whose radius is about 0.4 of its atom's shortest bond.", "A label such as Ti1 counts that element's sites, in the structure's order.", "The values with spin–orbit coupling rest on a further run, with no atom moved and the spins started along c. All the others leave it out.", "r²SCAN can give a metal moments that are too large, or that the real one lacks, and can choose the wrong order."], "caution": "Some of these results are doubtful; see the notes after them.", "structure": {"cell": {"a": 2.822, "c": 19.388}, "sites": [["Ti", "2g", 0, 0, 0.2011], ["Ti", "2g", 0, 0, 0.4004], ["Ta", "1a", 0, 0, 0], ["Zn", "1d", 0.5, 0.5, 0.5], ["Zn", "2h", 0.5, 0.5, 0.1019], ["Zn", "2h", 0.5, 0.5, 0.3008]], "relaxed_in": "r²SCAN", "starting_structure": "a calculated one from the Alexandria database"}, "values": {"magnetic_order": "antiferromagnetic", "kind_of_order_is_decided_in_this_method": false, "net_moment_μB_per_formula_unit": 0.0, "site_moments_μB": {"Ti1": [0.74, -0.74], "Ti2": [0.76, -0.76]}, "with_spin_orbit": {"sizes_of_spin_moments_μB": {"Ti": 0.79}}, "without_it_on_the_same_k_points": {"sizes_of_spin_moments_μB": {"Ti": 0.79}}, "list_of_orders": [{"order": "the ground state's order (spins opposed in none of the Ti1–Ti1 pairs at 2.82 Å, all of the Ti2–Ti2 pairs at 3.87 Å, all of the Ti1–Ti2 pairs at 3.87 Å and none of the Ti1–Ti1 pairs at 7.82 Å)", "energy_meV_per_magnetic_atom": -4.0}, {"order": "spins opposed in none of the Ti1–Ti1 pairs at 2.82 Å, all of the Ti2–Ti2 pairs at 3.87 Å, none of the Ti1–Ti2 pairs at 3.87 Å and none of the Ti1–Ti1 pairs at 7.82 Å", "energy_meV_per_magnetic_atom": -3.2}, {"order": "spins opposed in none of the Ti1–Ti1 pairs at 2.82 Å, none of the Ti2–Ti2 pairs at 3.87 Å, all of the Ti1–Ti2 pairs at 3.87 Å and all of the Ti1–Ti1 pairs at 7.82 Å", "energy_meV_per_magnetic_atom": -2.9}, {"order": "parallel spins", "energy_meV_per_magnetic_atom": 0}, {"order": "spins opposed in all of the Ti1–Ti1 pairs at 2.82 Å, none of the Ti2–Ti2 pairs at 3.87 Å, none of the Ti1–Ti2 pairs at 3.87 Å and all of the Ti1–Ti1 pairs at 7.82 Å (0.2 μB on Ti)", "energy_meV_per_magnetic_atom": 95}]}, "ground_state": {"method": "r²SCAN", "program": "dft", "energy_above_hull_meV_per_atom": 28}, "notes_on_the_results": {"notes": ["By their coarse meshes of k-points, the list's energies can be several meV off.", "The magnetic order is undecided, since the lowest states are too close to rank with confidence. One of them has a net moment of 1.8 μB per formula unit, and the values are for another. Spins are parallel out to 2.82 Å, and opposed in all of the Ti2–Ti2 pairs at 3.86 Å and in all of the Ti1–Ti2 pairs at 3.86 Å.", "This is the lowest state found from 28 collinear starts. The list's distances and energies, per Ti, are from rougher runs with fewer k-points, on the structure relaxed from parallel spins. With the two compared states relaxed and with the full k-points, this state lies 2.9 meV per Ti below parallel spins. The list leaves out further states, from −1.7 up."]}}